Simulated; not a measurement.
{"formula": "Ag4BeCl6", "space_group": "Cc", "property": "electric field gradients and quadrupole couplings", "method": {"name": "r²SCAN+rVV10", "program": "dft", "known_error": "In our tests on 74 crystals, 83 quadrupole couplings of various elements lay typically 10% from the measured ones, and within 25% four times in five, though small ones can be far off."}, "notes": ["The gradients are for atoms at rest. Vzz is the tensor's principal value of largest size. A coupling is the size of eQVzz/h, for the isotope's tabulated quadrupole moment Q (Stone, IAEA, INDC(NDS)-0833, 2021). A site's number counts its element's sites in the structure's order.", "The remaining notes are on the crystal's structure and ground state.", "r²SCAN+rVV10 puts Cu's and Ag's filled d levels too high, so such a compound's gap is typically 1 to 2 eV too narrow, and can close."], "caution": "Some of these results are doubtful; see the notes after them.", "values": {"sites": {"Ag1": {"Vzz_1e21_V_per_m2": -6.25, "asymmetry": 0.25}, "Ag2": {"Vzz_1e21_V_per_m2": 3.1, "asymmetry": 0.73}, "Ag3": {"Vzz_1e21_V_per_m2": -5.47, "asymmetry": 0.66}, "Ag4": {"Vzz_1e21_V_per_m2": -6.91, "asymmetry": 0.24}, "Be": {"Vzz_1e21_V_per_m2": 0.081, "asymmetry": 0.62, "isotope": "9Be", "quadrupole_coupling_size_MHz": 0.103, "highest_NQR_line_MHz": 0.055}, "Cl1": {"Vzz_1e21_V_per_m2": 5.7, "asymmetry": 0.53, "Vzz_axis": "at 16° to its shortest bond (to Be)", "isotope": "35Cl", "quadrupole_coupling_size_MHz": 11.3, "highest_NQR_line_MHz": 5.9}, "Cl2": {"Vzz_1e21_V_per_m2": -7.89, "asymmetry": 0.42, "Vzz_axis": "at 81° to its shortest bond (to Be)", "isotope": "35Cl", "quadrupole_coupling_size_MHz": 15.6, "highest_NQR_line_MHz": 8.02}, "Cl3": {"Vzz_1e21_V_per_m2": 6.75, "asymmetry": 0.86, "Vzz_axis": "at 39° to its shortest bond (to Be)", "isotope": "35Cl", "quadrupole_coupling_size_MHz": 13.3, "highest_NQR_line_MHz": 7.45}, "Cl4": {"Vzz_1e21_V_per_m2": 8.64, "asymmetry": 0.79, "Vzz_axis": "at 33° to its shortest bond (to Ag)", "isotope": "35Cl", "quadrupole_coupling_size_MHz": 17.1, "highest_NQR_line_MHz": 9.37}, "Cl5": {"Vzz_1e21_V_per_m2": -7.97, "asymmetry": 0.3, "Vzz_axis": "at 85° to its shortest bond (to Be)", "isotope": "35Cl", "quadrupole_coupling_size_MHz": 15.7, "highest_NQR_line_MHz": 7.99}, "Cl6": {"Vzz_1e21_V_per_m2": 9.66, "asymmetry": 0.23, "Vzz_axis": "at 53° to its shortest bond (to Ag)", "isotope": "35Cl", "quadrupole_coupling_size_MHz": 19.1, "highest_NQR_line_MHz": 9.63}}}, "structure": {"cell": {"a": 11.656, "b": 7.191, "c": 12.01, "beta": 108.79}, "sites": [["Ag", "4a", 0, 0.0147, 0], ["Ag", "4a", 0.1233, 0.2281, 0.373], ["Ag", "4a", 0.3219, 0.4101, 0.7545], ["Ag", "4a", 0.2833, 0.0402, 0.0389], ["Be", "4a", 0.0456, 0.2808, 0.7842], ["Cl", "4a", 0.0913, 0.5077, 0.7118], ["Cl", "4a", 0.1152, 0.0498, 0.7295], ["Cl", "4a", 0.1172, 0.2944, 0.9622], ["Cl", "4a", 0.3187, 0.3036, 0.5449], ["Cl", "4a", 0.364, 0.2343, 0.2392], ["Cl", "4a", 0.4233, 0.1962, 0.9233]], "relaxed_in": "r²SCAN+rVV10", "starting_structure": "a calculated one from the Alexandria database"}, "ground_state": {"method": "r²SCAN+rVV10", "program": "dft", "energy_above_hull_meV_per_atom": 23, "magnetic_order": "none"}, "notes_on_the_results": {"notes": ["By Löwdin's projections, Cl4's p orbital along the axis of Vzz holds 1.79 electrons, and the two across it 1.90 each on average; Cl5's p orbital along the axis of Vzz holds 1.91 electrons, and the two across it 1.78 each on average; Cl6's p orbital along the axis of Vzz holds 1.77 electrons, and the two across it 1.89 each on average. These counts move charge from anions to cations, so they compare only between sites with like neighbours, and to about 0.03 electron. In our tests an imbalance of under 0.2 electron followed the gradient poorly.", "Where the asymmetry is near 1, Vzz's sign and axis say little.", "The remaining notes are on the crystal's structure and ground state.", "The crystal's relaxation moved far from the starting structure."]}, "run_times": {"this_property": ["r²SCAN+rVV10 single point with electric field gradients (22 atoms, 96 k-points): 12 s on 16 vCPUs (AMD EPYC).", "r²SCAN+rVV10 single point (22 atoms, 96 k-points): 62 s on 16 vCPUs (Intel Xeon).", "Together these used 20 vCPU-minutes."]}}